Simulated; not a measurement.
{"formula": "Nd3Ni13B2", "space_group": "P6/mmm", "property": "sound speeds, the Debye temperature, and rough estimates of the thermal conductivity", "method": {"name": "Christoffel's equation for sound, starting from the crystal as relaxed in vdW-DF2", "program": "VASP 6.6.1", "run_in": "vdW-DF2", "by_quantity": ["Debye temperature, longitudinal speed of sound, transverse speed of sound: vdW-DF2, from the elastic constants"], "in_general": "The elastic constants, from strained cells in the ground state's own method, give the speeds and the Debye temperature. Cahill's model gives the conductivity of a glass, and Slack's formula a rough one for the crystal, with no scattering calculated and the anharmonicity guessed from Poisson's ratio. In our test on 51 measured crystals, with r²SCAN's elastic constants, Slack's was typically off by a factor of 2.6, either way. The ground state's own program gives the stresses. Our own scripts fit the elastic constants to them, and apply the published formulas.", "caveats": ["Our PAW files hold the 4f electrons of Nd in the core, as those of a trivalent ion, so its 4f moments and levels are left out unless a method treats that shell by name."]}, "values": {"longitudinal_sound_speed_of_a_polycrystal_in_km/s": 4.92, "shear_sound_speed_of_a_polycrystal_in_km/s": 2.55, "Debye_mean_of_the_sound_speeds_in_km/s": 2.85, "highest_sound_speed_in_any_direction_in_km/s": 5.23, "lowest_sound_speed_in_any_direction_in_km/s": 2.44, "acoustic_impedance_of_a_polycrystal_in_MRayl": 38.2, "Debye_temperature_from_the_elastic_constants_in_K": 349, "least_lattice_thermal_conductivity_at_300_K_by_Cahill's_model_in_W/(m_K)": 0.85, "lattice_thermal_conductivity_at_300_K_by_Slack's_formula_in_W/(m_K)": null}, "structure": {"cell": {"a": 5.173, "c": 11.21}, "sites": [["Nd", "1a", 0, 0, 0], ["Nd", "2e", 0, 0, 0.329], ["Ni", "3g", 0.5, 0, 0.5], ["Ni", "4h", "1/3", "2/3", 0.3183], ["Ni", "6i", 0.5, 0, 0.1304], ["B", "2c", "1/3", "2/3", 0]], "relaxed_in": "vdW-DF2", "starting_structure": "a measured one from the Crystallography Open Database"}, "notes_on_the_results": {"notes": ["Sound, from the elastic constants by VASP's vdW-DF2: in a polycrystal 4.92 km/s lengthwise and 2.55 in shear, from a bulk modulus of 120 GPa, a shear modulus of 50.8 GPa and a density of 7.78 g/cm³. Its acoustic impedance is 38.2 MRayl.", "The three waves' speeds in km/s are 4.92, 2.51 and 2.44 along a; 5.23, 2.44 and 2.44 along c. Over all directions they range from 2.44 to 5.23.", "Debye temperature: 349 K, from a mean speed of 2.85 km/s, which is over the single crystal's directions and weights the slowest waves most.", "Cahill's model gives 0.85 W/(m K) at 300 K for the conductivity that its lattice would have as a glass, which is roughly the least that it could have.", "In vdW-DF2 it is a metal, whose electrons carry and scatter heat, so Slack's estimate is left out."]}, "run_times": {"this_calculation": ["The learned potential PET-OMat, finite-difference Hessian to precondition DFT's relaxation, 5 runs (18 atoms): 9 to 13 s each on 4 vCPUs (AMD EPYC), summing to 59 s.", "VASP, vdW-DF2 relaxation in a fixed cell for the elastic constants, 5 runs (18 atoms, 605 k-points, spin-polarised): from 21 min (2 steps) to 2.5 h (4 steps) on 32 vCPUs, summing to 6.0 h.", "Together these used 193 vCPU-hours."]}}